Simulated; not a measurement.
{"formula": "Tl2Tm2PaS6", "space_group": "C2/m", "property": "effective masses", "method": {"name": "r²SCAN+rVV10 without spin–orbit coupling or phonons, as the bare bands' conductivity masses, averaged over each edge's carriers at 300 K", "program": "Our DFT code and BoltzTraP2 26.3.1", "known_error": "We have no test on magnets or on bands as narrow as its holes', whose masses depend strongly on the functional, and whose real carriers often hop as small polarons."}, "notes": ["A carrier's mass is the harmonic mean over directions.", "The distance to the next band is the least at one k-point, among the states within 0.1 eV of the edge.", "A density-of-states mass is that of one band with both spins which would hold as many carriers.", "Real 4f levels, which are left out, can lie within the gap, and then take the place of a band edge.", "The moments are held in their order, which a real crystal may have lost at 300 K. Another order, even of nearly the same energy, can halve or double a heavy mass.", "Values are capped at 50 mₑ. A heavier mass is only rough, and the interpolation's noise can make it far too light.", "In reality an actinide's 5f bands are much changed by spin–orbit coupling and by correlation, which are left out, so the figures for any edge that is made of them are only a rough guide.", "Coordinates of k are in the reciprocal axes of the conventional cell.", "The remaining notes are on the crystal's structure and ground state.", "Few compounds of Pa have been made, so a missing competing phase is likelier than usual.", "Tm is calculated as trivalent, with its 4f electrons held in the core, so their moment and levels are left out. Its PAW file is pslibrary's, regenerated with an added f projector that was set by agreement with VASP.", "Tm's empty 4f level may really lie below the conduction band, and narrow the gap.", "A partly filled 5f shell has several states in r²SCAN, and a calculation can end in one that is up to 0.1 eV per atom above the lowest, with another gap and another ranking of the magnetic orders.", "r²SCAN puts the filled 5f levels of protactinium too high and the empty ones too low, so the real gap may be much wider than r²SCAN's.", "With spin–orbit coupling a gap in r²SCAN+rVV10 is usually too narrow, so it needn't be nearer the real one than the gap without.", "The ground state's values with spin–orbit coupling are our DFT code's without it, plus the changes that VASP finds in r²SCAN, since our DFT code can't add it with our PAW files that hold 4f electrons in the core.", "r²SCAN+rVV10 can choose the wrong magnetic order, or give one to a crystal that really has none."], "caution": "Some of these results are doubtful; see the notes after them.", "values": {"electron_mass_mₑ": 1.8, "electron_masses_by_direction_mₑ": {"along b": 1.5, "along a": 1.7, "normal to the ab plane": 2.4}, "electron_density_of_states_mass_mₑ": 1.5, "effective_density_of_conduction_states_at_300_K_per_cm3": 4.7e+19, "conduction_bottom_at": "near k = (0.18, 1, −0.29)", "distance_to_the_next_conduction_band_of_its_spin_eV": 0.11, "distance_to_the_conduction_bottom_of_the_other_spin_eV": 0.13, "hole_mass_mₑ": 49, "hole_masses_by_direction_mₑ": {"along b": 33, "at 3° from a": 41, "at 3° from the normal to the ab plane": "over 50"}, "hole_density_of_states_mass_mₑ": 12, "effective_density_of_valence_states_at_300_K_per_cm3": 1e+21, "valence_top_at": "Γ", "distance_to_the_next_valence_band_of_its_spin_eV": 1.63, "distance_to_the_valence_top_of_the_other_spin_eV": 1.58}, "structure": {"cell": {"a": 6.844, "b": 11.883, "c": 7.822, "beta": 107.02}, "sites": [["Tl", "4g", 0, 0.1668, 0], ["Tm", "4h", 0, 0.3335, 0.5], ["Pa", "2c", 0, 0, 0.5], ["S", "4i", 0.2702, 0, 0.3035], ["S", "8j", 0.2324, 0.1687, 0.6957]], "relaxed_in": "r²SCAN+rVV10", "starting_structure": "a calculated one from the Alexandria database"}, "ground_state": {"method": "r²SCAN+rVV10", "program": "our DFT code", "energy_above_hull_meV_per_atom": 40, "magnetic_order_without_4f_moments": "ferromagnetic", "kind_of_order_is_decided_in_this_method": false}, "notes_on_the_results": {"notes": ["Holes, whose edge lies at Γ: 32.9 mₑ along b, 41.1 at 3° from a and 140 at 3° from the normal to the ab plane, with a harmonic mean of 48.6. Their density-of-states mass, that of one band with both spins which would hold as many carriers as all their valleys do, is 12.0 mₑ. At the edge's own wavevector, the next band of its spin lies 2.43 eV lower. Among the states within 0.1 eV of the edge, that vertical distance falls to about 1.63 eV. The other spin's edge lies about 1.58 eV lower.", "HSE06 puts the valence top at zone-boundary point k = (0.5, 0.5, −0.5), so the holes' masses may differ from these.", "The gap of these bands, 0.63 eV, is well under HSE06's, 2.00, so their edges may be other states than the real ones, or have other shapes.", "The remaining notes are on the crystal's structure and ground state.", "The ground state's moments on protactinium are the spins alone, without the orbital moments that spin–orbit coupling brings. The real moments on protactinium, and their order, may be quite different, or they may vanish.", "The magnetic order is undecided, since the lowest states are too close to rank with confidence.", "The ground state's band edges weren't searched for again with spin–orbit coupling, so its gap with that may be too wide."]}, "run_times": {"this_property": ["Our DFT code, r²SCAN+rVV10 single point with band energies, 6 runs (11 atoms, 160 k-points, spin-polarised): from 21 s (bands at 1 k-point) to 68 s (bands at 320 k-points) on 16 vCPUs (Intel Xeon), summing to 4.9 min.", "BoltzTraP2, band interpolation and Boltzmann transport (11 atoms, 7 bands, 515 irreducible k-points): 6 s on 4 vCPUs (Intel Xeon).", "Together these used 79 vCPU-minutes."]}}